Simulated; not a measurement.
{"formula": "MgPt2Zn", "space_group": "P4/mmm", "property": "Bader charges", "method": {"name": "r²SCAN, with Bader's analysis of the density", "program": "our DFT code", "known_error": "In our tests on over 100 crystals, our DFT code's and VASP's mean charges of an element differed by 0.01 e in the median, and by about 0.3 e at most, in perchlorates, where our DFT code's match a calculation with all the electrons."}, "notes": ["A Bader charge is not an oxidation state: in a salt it's usually smaller, and in an alloy it also counts how the atoms share the space.", "Our own script averages the atoms' charges, and gives any maximum of the density on a bond between two like atoms of a non-metal or metalloid to those atoms.", "Electrons between the atoms, as in an electride, count as an atom's unless the density has a maximum there.", "The values leave out spin–orbit coupling."], "values": {"mean_charges_e": {"Mg": 1.64, "Pt": -1.08, "Zn": 0.52}, "mean_basin_volumes_Å3": {"Mg": 4.9, "Pt": 21.3, "Zn": 11.2}}, "structure": {"cell": {"a": 4.086, "c": 3.519}, "sites": [["Mg", "1a", 0, 0, 0], ["Pt", "2e", 0, 0.5, 0.5], ["Zn", "1c", 0.5, 0.5, 0]], "relaxed_in": "r²SCAN", "starting_structure": "a calculated one from the Alexandria database"}, "ground_state": {"method": "r²SCAN", "program": "our DFT code", "energy_above_hull_meV_per_atom": 0, "magnetic_order": "none"}, "run_times": {"this_property": ["Our DFT code, r²SCAN single point with Bader charges (4 atoms, 3,328 k-points): 21 s on 4 vCPUs (AMD EPYC)."]}}